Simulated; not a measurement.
{"formula": "SrHfS3", "space_group": "Pmc2_1", "property": "spin–orbit splittings at the band edges", "method": {"name": "r²SCAN with spin–orbit coupling", "program": "dft", "known_error": "In our tests on 11 semiconductors with no atom heavier than tellurium, r²SCAN's split-off energies were typically 5% under the measured ones (in Carrier and Wei, arXiv:cond-mat/0403409), while its gaps are usually too narrow, and its spin splittings have had only one test against measurement (Sakano et al., arXiv:1205.3005)."}, "notes": ["The bands, and so the gap, were made self-consistent with spin–orbit coupling, with no atom moved.", "Coordinates of k are in the reciprocal axes of the conventional cell.", "The remaining notes are on the crystal's structure and ground state.", "The gap in r²SCAN is typically 20 to 30% too narrow, by our tests.", "With spin–orbit coupling a gap in r²SCAN is usually too narrow, so it needn't be nearer the real one than the gap without."], "caution": "The crystal's structure or ground state is in some doubt; see the notes after the results.", "structure": {"cell": {"a": 5.057, "b": 6.828, "c": 6.828}, "sites": [["Sr", "2a", 0, 0.2334, 0], ["Hf", "2b", 0.5, 0.2523, 0.4835], ["S", "2a", 0, 0.2467, 0.4805], ["S", "2b", 0.5, 0.0692, 0.8014], ["S", "2b", 0.5, 0.4278, 0.1601]], "relaxed_in": "r²SCAN", "starting_structure": "a calculated one from the Alexandria database"}, "values": {"r²SCAN_gap_without_the_coupling_eV": 1.24, "r²SCAN_gap_with_the_coupling_eV": 1.12, "valence_top_at": "near k = (0, 0.01, 0)", "conduction_bottom_at": "near k = (0, 0.01, 0)", "valence_spin_splitting_meV": 7, "valence_spin_splitting_coefficient_α_eV_Å": 0.34, "conduction_spin_splitting_meV": 0, "conduction_spin_splitting_coefficient_α_eV_Å": 0.16}, "ground_state": {"method": "r²SCAN", "program": "dft", "energy_above_hull_meV_per_atom": 62, "magnetic_order": "none"}, "notes_on_the_results": {"notes": ["Without the coupling, neither edge is a threefold level that lies clear of the other bands, so no split-off energy is given.", "Spins at the valence edge: the band's two branches lie 6.6 meV apart. The edge lies 0.010 Å⁻¹ from Γ, where time reversal makes them meet, and 1.6 meV higher than the band there. Near Γ they part by 2αk, with a linear coefficient α of 0.34 eV Å along [0 1 0] and next to nothing across it. The spins keep mostly to one axis, along [1 0 0]. Their component along it makes up 100% of their squared length, with each direction of k weighted by its splitting squared. Rashba's pattern makes up 50% of the spins' squared length, with the same weights.", "Spins at the conduction edge: the band's two branches lie within 1 meV of each other. Near Γ they part by 2αk, with a linear coefficient α of 0.16 eV Å along [1 0 0], 0.07 along [0 1 0], and next to nothing at right angles to both. The spins keep mostly to one axis, along [1 0 0]. Their component along it makes up 100% of their squared length, with each direction of k weighted by its splitting squared. But the spin–orbit field that splits the branches keeps less to one axis than the spins do, since they follow it more fully along some axes than along others. The field's share, which is the largest α² over the sum of α² along α's three principal axes, is 82%, and counts as the overall share. Rashba's pattern makes up 51% of the spins' squared length, with the same weights.", "The remaining notes are on the crystal's structure and ground state.", "The crystal lies 62 meV per atom above another structure of this formula, one from OQMD in space group Pnma."]}, "run_times": {"this_property": ["r²SCAN+SOC single point with band energies (10 atoms, 48 k-points, with a search for the band edges over many further k-points): 35 s on 16 vCPUs (AMD EPYC)."]}}